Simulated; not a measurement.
{"material": "amorphous SiO₂/largely crystalline HfO₂ with an oxide layer of W, at 10.9×10¹⁴ cations/cm²", "family": "thinner and thicker dipole layers between amorphous silica and largely crystalline hafnia", "design": {"dopant": "W", "codopant": null, "share": 50, "cations": 12}, "added_cations_1e14_per_cm2": {"W": 10.88}, "method": "Learned potentials made this structure. NEP89 quenched the two films, and PET-MAD relaxed them, and then, with every mass set to 25 u, melted the middle of the stack at 5000 K, held it at 3200 K for 4.5 ps, cooled it to 1400 K in 9 ps and then to 100 K, and relaxed it. r²SCAN at 500 eV (PAW, Γ point, dipole correction) then relaxed it for up to 12 steps, towards 0.12 eV/Å. Atoms tagged 0 stayed where the potentials put them, and those tagged 2 moved as one body. The undoped stacks' and crystalline oxides' values were calculated beforehand in the DFT code, with the same PAW files. A threshold shift is the vacuum step of a blank, which is the same stack with a layer of HfO₂, less this stack's. Each film's order is measured by the strongest Bragg peak of its outermost 12 cations, which is 1 in a perfect crystal. With only that many atoms, even a glass has a sizeable peak by chance. They are mostly atoms that are held during the melt, so either film can be less ordered nearer the layer. A cell counts only if a chain of bonds to oxygen joins the silica to the hafnia. By our own rule, a bond is within 1.25 times the sum of two covalent radii, or 3.1 Å for Ag, Cd, Hg, Tl, Pb, Bi and Po. This test wasn't applied to the blank's cells, or to those of the check against measurements. The blank's layer has as many cations as this one. What HSE06 adds to the blank is taken from a blank with eight.", "check_against_measurements": "At this dose the method failed its check. With La, Al and Y, mean shifts from the blank were 0.37 V off, where predicting no shift gives 0.29, though the three came out in the measured order. From the stack with no layer, which wasn't the check's zero, they were 0.20 V off. The measured values were interpolated or scaled from other doses, and the other elements and quantities are unchecked at this one. No measured shift was compared for W.", "limits": "There is no silicon channel, gate metal or fixed charge, and the layer was put at the interface by hand. The potentials have no explicit long-range electrostatics. PET-MAD's energies favour large dipoles more than r²SCAN's do, so it probably exaggerates differences between layers. The slab's free faces can set its gap. The melt's height is fixed by an assumed volume for each oxide, which the added thickness mostly repeats.", "zero_of_the_shifts": "The blank only adds HfO₂ to HfO₂, which should shift nothing, yet its vacuum step lies 0.41 ± 0.05 V from that of the stack with no layer, for an unknown cause. So the zero of these shifts is unsure by about that much, and those from the blank were mostly more negative than the measured ones. This layer's mean shift is negative from the blank and positive from the stack with no layer, so the calculation doesn't show which way it moves a threshold.", "threshold_shift_of_all_cells_V": {"mean": -0.392, "standard_error": 0.086, "cells": 108, "mean_from_the_stack_with_no_layer": 0.01}, "r2SCAN": {"vacuum_step_hafnia_less_silica_eV": 0.111, "slab_gap_eV": 1.716, "highest_filled_state_shares": {"O": 0.95, "Si": 0.0, "Hf": 0.05, "W": 0.0}, "lowest_empty_state_shares": {"O": 0.38, "Si": 0.0, "Hf": 0.02, "W": 0.6}, "threshold_shift_V": -1.579, "largest_force_left_eV_per_angstrom": 0.113, "dopants": {"W": {"effective_coordination_number": 4.31, "oxygen_bond_angstrom": 1.822, "share_of_its_oxygens_on_Si": 0.18, "share_of_its_oxygens_on_Hf": 0.31}}, "strongest_Bragg_peak_of_the_outermost": {"Hf": 1.0, "Si": 0.56}, "fewest_bonds_to_cut_to_part_the_films": 4, "Si_O_Si_bridges": 44, "oxygens_on_one_Si": 8, "O_O_bonds": 0}, "structure_from_the_learned_potentials": {"cell_angstrom": [10.5, 10.5, 33.0], "elements": "O O Si O O O O O O O Si O O O Si Si O O Si Si O O Si Si O O Si O Si Si O Si Si Si Si Si O Si Si O Si O Si O O O O O Si O O O O O O Si O O O O O O O Si O O Si O O O O O O Hf Hf Hf O O O Hf O O O O O Hf O O O Hf Hf Hf O O O Hf O O O O O Hf O O O O O O O Hf O O O O Hf O Hf O O Hf Hf O O O Hf O O O O O Hf O Hf Hf Hf Hf O Hf O O O Hf O Hf O W O O O O O W O W O O O O W O O O O O O O W O W O W O O O O O W O O W O O O W O O W O W O O O", "tags": "101000101101001011110110100000111000111111111010111100001000001000010111221122212111221111121222212112122121221211111212211122222221111211122221111111111111111111111111111111111111111111111111", "positions_angstrom": [[8.444, 8.744, 10.12], [10.096, 2.97, 6.175], [0.678, 10.314, 11.482], [10.276, 7.886, 8.298], [8.275, 9.634, 7.655], [0.673, 5.413, 7.417], [8.488, 5.291, 10.272], [6.567, 9.819, 5.51], [1.364, 6.4, 9.877], [3.612, 2.054, 11.328], [7.968, 6.648, 6.524], [6.134, 6.199, 13.302], [10.433, 0.871, 7.72], [6.603, 4.826, 8.516], [7.141, 7.337, 13.832], [10.237, 1.318, 6.165], [4.545, 4.031, 13.1], [9.394, 10.459, 18.197], [5.819, 9.597, 12.874], [1.753, 5.099, 10.769], [8.426, 7.992, 5.668], [6.243, 2.215, 12.08], [5.25, 5.274, 12.328], [3.906, 7.888, 8.074], [4.198, 6.26, 11.521], [9.047, 0.356, 5.541], [1.273, 0.52, 8.551], [5.052, 3.951, 6.695], [8.095, 9.594, 6.042], [8.754, 8.41, 8.607], [6.14, 4.617, 11.135], [4.886, 7.536, 10.777], [3.182, 2.642, 9.837], [2.573, 0.771, 6.011], [4.541, 2.48, 7.145], [5.128, 10.182, 6.175], [0.92, 10.124, 9.871], [9.998, 2.422, 12.367], [8.354, 9.047, 11.698], [8.16, 7.71, 12.598], [6.896, 5.47, 9.988], [5.009, 8.656, 11.882], [0.861, 5.056, 13.582], [2.918, 4.219, 10.058], [1.978, 5.214, 12.381], [2.347, 10.496, 7.446], [7.159, 10.076, 12.066], [4.578, 6.407, 7.925], [9.444, 3.991, 10.137], [0.427, 4.212, 10.672], [6.312, 6.985, 10.198], [9.018, 2.75, 11.096], [7.896, 7.128, 8.093], [5.435, 1.147, 6.857], [3.135, 2.264, 6.349], [9.962, 4.317, 7.137], [10.129, 8.383, 20.994], [4.354, 2.448, 8.752], [2.32, 7.533, 7.835], [6.473, 6.124, 6.167], [8.878, 5.3, 6.414], [1.109, 0.936, 5.33], [4.065, 8.295, 9.616], [0.96, 6.769, 8.311], [9.624, 3.639, 8.584], [4.681, 8.892, 7.06], [5.628, 5.337, 7.318], [1.891, 1.873, 9.244], [3.78, 10.468, 5.251], [9.773, 9.722, 12.016], [1.708, 9.368, 12.321], [0.679, 1.385, 11.924], [5.7, 5.681, 25.738], [6.955, 2.179, 27.32], [8.248, 7.404, 21.946], [5.518, 2.317, 23.514], [8.423, 5.683, 25.925], [5.701, 2.18, 25.737], [5.663, 0.43, 27.694], [3.576, 10.454, 22.301], [5.661, 7.436, 27.694], [1.506, 9.28, 18.998], [1.324, 3.43, 21.33], [4.053, 1.68, 17.787], [0.408, 3.932, 27.686], [9.539, 7.432, 26.212], [7.967, 6.922, 15.163], [0.312, 9.062, 14.954], [8.525, 9.19, 22.877], [3.189, 3.987, 22.153], [0.196, 2.292, 20.055], [6.957, 9.178, 27.32], [9.734, 0.655, 23.962], [3.175, 2.182, 25.934], [5.703, 9.177, 25.736], [9.538, 3.932, 26.212], [0.409, 0.431, 27.687], [6.98, 3.747, 23.918], [8.425, 9.181, 25.926], [4.205, 3.837, 24.08], [0.915, 8.032, 23.364], [4.287, 7.434, 26.224], [6.997, 2.045, 21.939], [8.104, 7.43, 27.742], [2.85, 3.932, 27.746], [4.368, 7.046, 24.012], [5.662, 3.934, 27.695], [1.829, 5.143, 23.208], [8.102, 3.932, 27.738], [1.7, 9.18, 27.319], [9.632, 3.768, 24.115], [0.408, 7.432, 27.687], [7.153, 4.464, 20.138], [9.47, 5.904, 21.892], [5.988, 5.58, 23.633], [5.271, 4.265, 22.025], [0.048, 4.494, 22.57], [0.451, 5.676, 25.73], [3.78, 3.67, 19.961], [1.701, 5.679, 27.318], [6.956, 5.682, 27.319], [1.734, 0.37, 22.66], [0.547, 3.622, 18.366], [1.622, 6.193, 17.865], [9.538, 0.432, 26.214], [3.173, 9.184, 25.934], [2.849, 0.432, 27.749], [3.174, 5.683, 25.932], [0.448, 2.18, 25.732], [8.104, 0.43, 27.741], [4.289, 0.432, 26.225], [9.359, 2.882, 21.632], [6.744, 9.382, 23.87], [0.122, 9.732, 22.73], [8.53, 2.181, 23.504], [4.289, 3.934, 26.222], [7.824, 4.233, 14.054], [5.2, 5.576, 20.419], [4.893, 7.674, 20.078], [0.45, 9.177, 25.732], [8.421, 2.181, 25.925], [1.702, 2.181, 27.318], [2.847, 7.432, 27.747], [2.645, 7.109, 22.952], [7.896, 8.908, 16.825], [5.861, 9.12, 20.16], [0.219, 6.586, 13.506], [6.475, 6.393, 21.76], [7.468, 8.271, 20.256], [5.904, 9.369, 18.302], [3.128, 8.617, 21.866], [3.89, 1.881, 19.618], [4.507, 0.452, 24.023], [7.399, 2.732, 20.254], [7.347, 6.378, 17.884], [1.23, 4.848, 15.142], [7.302, 0.238, 19.755], [7.065, 0.833, 24.054], [8.56, 7.08, 16.946], [0.004, 3.734, 13.184], [4.431, 0.12, 20.232], [6.309, 8.711, 14.141], [6.312, 1.815, 14.682], [9.781, 5.667, 16.778], [3.859, 2.101, 14.749], [8.87, 2.766, 16.131], [7.998, 2.649, 14.66], [2.806, 4.044, 16.94], [0.985, 4.833, 17.081], [5.803, 9.468, 22.079], [10.365, 9.266, 19.394], [4.527, 6.007, 15.633], [9.057, 1.68, 13.481], [4.857, 5.594, 18.421], [4.78, 0.291, 13.169], [2.654, 7.757, 14.464], [1.182, 8.203, 13.753], [5.604, 3.501, 16.522], [5.875, 2.302, 19.448], [7.534, 10.341, 17.959], [10.348, 0.352, 20.607], [4.013, 2.0, 21.845], [7.266, 7.27, 23.86], [4.929, 1.492, 16.075], [9.697, 7.87, 18.289], [2.138, 1.562, 19.634], [4.45, 4.828, 16.856], [4.707, 10.318, 15.943], [4.731, 2.145, 12.814], [6.802, 1.151, 17.048], [3.426, 5.879, 21.404], [8.8, 2.429, 19.172]]}, "structure_after_r2SCAN": {"cell_angstrom": [10.5, 10.5, 33.0], "elements": "O O Si O O O O O O O Si O O O Si Si O O Si Si O O Si Si O O Si O Si Si O Si Si Si Si Si O Si Si O Si O Si O O O O O Si O O O O O O Si O O O O O O O Si O O Si O O O O O O Hf Hf Hf O O O Hf O O O O O Hf O O O Hf Hf Hf O O O Hf O O O O O Hf O O O O O O O Hf O O O O Hf O Hf O O Hf Hf O O O Hf O O O O O Hf O Hf Hf Hf Hf O Hf O O O Hf O Hf O W O O O O O W O W O O O O W O O O O O O O W O W O W O O O O O W O O W O O O W O O W O W O O O", "tags": "101000101101001011110110100000111000111111111010111100001000001000010111221122212111221111121222212112122121221211111212211122222221111211122221111111111111111111111111111111111111111111111111", "positions_angstrom": [[8.431, 8.758, 10.105], [10.096, 2.97, 6.175], [0.662, 10.334, 11.505], [10.276, 7.886, 8.298], [8.275, 9.634, 7.655], [0.673, 5.413, 7.417], [8.522, 5.332, 10.236], [6.567, 9.819, 5.51], [1.355, 6.427, 9.876], [3.538, 2.098, 11.306], [7.968, 6.648, 6.524], [6.099, 6.276, 13.26], [10.433, 0.871, 7.72], [6.603, 4.826, 8.516], [7.092, 7.411, 13.809], [10.237, 1.318, 6.165], [4.588, 4.053, 13.047], [9.322, 10.673, 18.107], [5.776, 9.637, 12.824], [1.765, 5.118, 10.741], [8.426, 7.992, 5.668], [6.188, 2.204, 11.847], [5.274, 5.307, 12.288], [3.906, 7.888, 8.074], [4.206, 6.251, 11.453], [9.047, 0.356, 5.541], [1.273, 0.52, 8.551], [5.052, 3.951, 6.695], [8.095, 9.594, 6.042], [8.754, 8.41, 8.607], [6.194, 4.658, 11.124], [4.89, 7.547, 10.749], [3.156, 2.662, 9.807], [2.573, 0.771, 6.011], [4.541, 2.48, 7.145], [5.128, 10.182, 6.175], [0.948, 10.138, 9.898], [9.98, 2.443, 12.392], [8.313, 9.09, 11.671], [8.124, 7.768, 12.579], [6.926, 5.503, 9.966], [4.978, 8.651, 11.871], [0.88, 5.084, 13.524], [2.907, 4.249, 9.983], [2.013, 5.228, 12.346], [2.347, 10.496, 7.446], [7.106, 10.112, 11.999], [4.578, 6.407, 7.925], [9.454, 4.01, 10.136], [0.44, 4.228, 10.656], [6.322, 7.015, 10.17], [9.019, 2.789, 11.112], [7.896, 7.128, 8.093], [5.435, 1.147, 6.857], [3.135, 2.264, 6.349], [9.962, 4.317, 7.137], [10.032, 8.618, 20.886], [4.354, 2.448, 8.752], [2.32, 7.533, 7.835], [6.473, 6.124, 6.167], [8.878, 5.3, 6.414], [1.109, 0.936, 5.33], [4.068, 8.321, 9.601], [0.96, 6.769, 8.311], [9.624, 3.639, 8.584], [4.681, 8.892, 7.06], [5.628, 5.337, 7.318], [1.869, 1.898, 9.203], [3.78, 10.468, 5.251], [9.729, 9.762, 11.99], [1.616, 9.39, 12.434], [0.651, 1.401, 11.942], [5.422, 5.944, 25.568], [6.677, 2.442, 27.149], [8.087, 7.673, 21.781], [5.293, 2.586, 23.374], [8.146, 5.947, 25.754], [5.423, 2.443, 25.567], [5.385, 0.694, 27.524], [3.353, 10.753, 22.125], [5.384, 7.699, 27.524], [1.477, 9.579, 18.98], [1.138, 3.676, 21.173], [3.95, 1.896, 17.625], [0.13, 4.195, 27.516], [9.262, 7.695, 26.042], [7.89, 6.995, 15.14], [-0.208, 8.938, 14.907], [8.38, 9.422, 22.761], [2.988, 4.278, 21.991], [0.056, 2.517, 19.919], [6.68, 9.441, 27.149], [9.506, 0.929, 23.802], [2.898, 2.446, 25.763], [5.426, 9.44, 25.566], [9.26, 4.195, 26.041], [0.131, 0.694, 27.516], [6.737, 4.011, 23.796], [8.147, 9.444, 25.755], [3.91, 4.027, 23.905], [0.779, 8.312, 23.243], [4.01, 7.698, 26.054], [6.788, 2.316, 21.79], [7.827, 7.693, 27.572], [2.572, 4.195, 27.576], [4.165, 7.295, 23.823], [5.384, 4.197, 27.524], [1.613, 5.434, 23.004], [7.825, 4.195, 27.568], [1.422, 9.444, 27.149], [9.384, 4.051, 23.936], [0.13, 7.695, 27.516], [6.991, 4.658, 20.057], [9.299, 6.163, 21.709], [5.821, 5.87, 23.501], [5.061, 4.577, 21.913], [-0.158, 4.741, 22.407], [0.173, 5.939, 25.56], [3.615, 3.953, 19.783], [1.424, 5.943, 27.148], [6.679, 5.945, 27.149], [1.538, 0.68, 22.537], [0.518, 3.792, 18.189], [1.625, 6.351, 17.932], [9.261, 0.696, 26.043], [2.895, 9.447, 25.763], [2.571, 0.696, 27.578], [2.896, 5.946, 25.762], [0.17, 2.443, 25.561], [7.827, 0.694, 27.571], [4.011, 0.696, 26.055], [9.17, 3.096, 21.474], [6.593, 9.633, 23.763], [-0.05, 9.998, 22.643], [8.309, 2.443, 23.354], [4.012, 4.197, 26.052], [7.808, 4.311, 13.707], [5.05, 5.841, 20.289], [4.773, 7.946, 19.912], [0.172, 9.44, 25.561], [8.143, 2.444, 25.755], [1.424, 2.444, 27.148], [2.57, 7.695, 27.577], [2.469, 7.381, 22.739], [7.835, 9.075, 16.782], [5.717, 9.4, 20.044], [0.149, 6.57, 13.346], [6.331, 6.666, 21.592], [7.37, 8.605, 20.092], [5.822, 9.658, 18.171], [2.979, 8.91, 21.684], [3.762, 2.165, 19.479], [4.263, 0.727, 23.839], [7.269, 2.936, 20.098], [7.523, 6.514, 17.886], [1.287, 4.966, 15.066], [7.195, 0.59, 19.603], [6.84, 1.084, 23.906], [8.611, 7.298, 16.865], [0.04, 3.743, 13.177], [4.312, 0.375, 20.075], [6.277, 8.795, 14.108], [6.17, 2.016, 14.439], [9.9, 5.958, 16.607], [3.726, 2.18, 14.664], [8.709, 3.162, 16.014], [7.895, 2.831, 14.548], [2.872, 4.333, 16.856], [1.029, 5.054, 17.017], [5.689, 9.699, 21.938], [10.321, 9.507, 19.312], [4.602, 6.257, 15.503], [9.019, 1.743, 13.522], [5.0, 5.785, 18.265], [4.733, 0.33, 13.089], [2.268, 7.84, 14.73], [0.908, 8.228, 13.802], [5.616, 3.681, 16.297], [5.713, 2.57, 19.275], [7.456, 10.572, 17.84], [10.216, 0.595, 20.507], [3.839, 2.277, 21.627], [7.096, 7.521, 23.713], [4.844, 1.658, 15.962], [9.762, 8.113, 18.157], [2.016, 1.808, 19.475], [4.531, 5.052, 16.703], [4.699, 10.477, 15.846], [4.757, 2.178, 12.729], [6.815, 1.342, 16.79], [3.231, 6.154, 21.196], [8.704, 2.726, 19.014]]}, "notes_on_the_results": {"note": "This is one small cell. Its step scatters from cell to cell by 0.6 to 1.2 V, depending on the layer, so only the mean of many is a prediction. A state's shares are as the DFT code divides it among the atoms, and another division would give other shares. In 25 of the 108 cells in the mean, cutting 3 bonds or fewer would part the two films. The other 83 have a mean shift of −0.36 ± 0.10 V."}, "run_times": ["melt and quench of 2 cells with the learned potential PET-MAD, 64 runs (192 atoms): 2,823 to 6,207 s each on 4 vCPUs (AMD EPYC, Intel Xeon).", "r²SCAN relaxation, 128 runs (192 atoms): 179 to 1,510 s each on 16 vCPUs (AMD EPYC, Intel Xeon).", "HSE06 single point, 4 runs (192 atoms): 663 to 1,367 s each on 16 vCPUs (AMD EPYC, Intel Xeon)."]}